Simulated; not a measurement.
{"formula": "YMg5Pd2", "space_group": "Immm", "property": "plasma frequency and Fermi velocity", "method": {"name": "r²SCAN", "program": "The DFT code and BoltzTraP2 26.3.1", "known_error": "In our tests on 28 metals, its plasma frequencies missed the measured ones by 13% in the median and were mostly too high, most of all in the magnets Fe and FeSn, at 1.7 and 2.6 times the measured."}, "notes": ["BoltzTraP2 interpolated the bands from 1362 irreducible k-points. The sums over the Fermi surface are at 300 K, without spin–orbit coupling. The plasma frequency is Drude's, unscreened. All electrons are taken to have one mean free path λ, which isn't calculated. Correlations that make electrons heavier are left out."], "structure": {"cell": {"a": 4.125, "b": 8.294, "c": 9.848}, "sites": [["Y", "2a", 0, 0, 0], ["Mg", "2d", 0.5, 0, 0.5], ["Mg", "8l", 0, 0.1848, 0.3392], ["Pd", "4j", 0.5, 0, 0.2257]], "relaxed_in": "r²SCAN", "starting_structure": "a calculated one from the Alexandria database"}, "values": {"plasma_frequency_eV": 5.3, "rms_fermi_velocity_1e5_m_per_s": 6.92, "resistivity_times_mean_free_path_1e-16_ohm_m2": 12.8, "lowest_plasma_frequency_eV": 4.98, "highest_plasma_frequency_eV": 5.58, "resistivity_times_mean_free_path_along_best_axis_1e-16_ohm_m2": 11.1, "resistivity_times_mean_free_path_along_worst_axis_1e-16_ohm_m2": 15.0}, "ground_state": {"method": "r²SCAN", "program": "dft", "energy_above_hull_meV_per_atom": 48, "magnetic_order": "none"}, "notes_on_the_results": {"notes": ["The plasma frequency is 5.58 eV along a, 5.33 along c and 4.98 along b, with a root mean square of 5.30. On their own k-mesh, these sums have 0.47 states per eV and atom at the Fermi level.", "The resistivity times λ is 11.1 × 10⁻¹⁶ Ω m² along a, 12.9 along c and 15.0 along b, with a harmonic mean of 12.8."]}, "run_times": {"this_property": ["r²SCAN single point with band energies (8 atoms, 288 k-points, bands at 98 k-points): 19 s on 4 vCPUs (AMD EPYC).", "r²SCAN single point with band energies, 6 runs (8 atoms, 288 k-points): from 9 s (bands at 192 k-points) to 43 s (bands at 1,362 k-points) on 16 vCPUs, summing to 1.7 min.", "BoltzTraP2, band interpolation and Boltzmann transport, 4 runs (8 atoms, 6 bands): from 8 s (192 irreducible k-points) to 14 s (1,362 irreducible k-points) on 4 vCPUs (AMD EPYC), summing to 39 s.", "Together these used 31 vCPU-minutes."]}}